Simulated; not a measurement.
{"material": "amorphous SiO₂/largely crystalline HfO₂ with an oxide layer of 50% Li and 50% P", "family": "dipole layers between amorphous silica and largely crystalline hafnia", "design": {"dopant": "Li", "codopant": "P", "share": 50}, "added_cations_1e14_per_cm2": {"Li": 3.63, "P": 3.63}, "method": "Learned potentials made this structure. NEP89 quenched the two films, and PET-MAD relaxed them, and then, with every mass set to 25 u, melted the middle of the stack at 5000 K, held it at 3200 K for 4.5 ps, cooled it to 1400 K in 9 ps and then to 100 K, and relaxed it. r²SCAN at 500 eV (PAW, Γ point, dipole correction) then relaxed it for up to 12 steps, towards 0.12 eV/Å. Atoms tagged 0 stayed where the potentials put them, and those tagged 2 moved as one body. The undoped stacks' and crystalline oxides' values were calculated beforehand in the DFT code, with the same PAW files. A threshold shift is the vacuum step of a blank, which is the same stack with a layer of HfO₂, less this stack's. In trials with P alone, no chain of bonds joined the silica to the hafnia in 3 of 16 cells. The shift of such a cell is that of two separate faces with the oxide between them, and not of a bonded gate stack.", "check_against_measurements": "This method missed its check: for six elements, differences between mean shifts were 0.32 V off, where 0.25 was allowed and predicting no change gives 0.44. That supports a large change's direction, and not its size. The other quantities are unchecked. No measured shift was compared for Li. No measured shift was compared for P.", "limits": "There is no silicon channel, gate metal or fixed charge, and the layer was put at the interface by hand. The potentials have no explicit long-range electrostatics. PET-MAD's energies favour large dipoles more than r²SCAN's do, so it probably exaggerates differences between layers. The slab's free faces can set its gap. The melt's height is fixed by an assumed volume for each oxide, which the added thickness mostly repeats.", "note": "This is one small glass. Its step scatters from glass to glass by 0.6 to 1.2 V, depending on the layer, so only the mean of many is a prediction. A state's shares are as the DFT code divides it among the atoms, and another division would give other shares.", "zero_of_the_shifts": "The blank only adds HfO₂ to HfO₂, which should shift nothing, yet its vacuum step lies 0.26 ± 0.05 V from that of the stack with no layer, for an unknown cause. So the zero of these shifts is unsure by about that much, and those from the blank were mostly more negative than the measured ones.", "threshold_shift_of_all_cells_V": {"mean": -0.717, "standard_error": 0.1, "cells": 127, "mean_from_the_stack_with_no_layer": -0.445}, "r2SCAN": {"vacuum_step_hafnia_less_silica_eV": -2.046, "slab_gap_eV": 3.299, "highest_filled_state_shares": {"Si": 0.05, "O": 0.93, "Hf": 0.0, "Li": 0.02, "P": 0.0}, "lowest_empty_state_shares": {"Si": 0.0, "O": 0.4, "Hf": 0.6, "Li": 0.0, "P": 0.0}, "threshold_shift_V": 0.627, "largest_force_left_eV_per_angstrom": 0.045, "dopants": {"Li": {"effective_coordination_number": 3.11, "oxygen_bond_angstrom": 1.965, "share_of_its_oxygens_on_Si": 0.17, "share_of_its_oxygens_on_Hf": 0.75}, "P": {"effective_coordination_number": 3.93, "oxygen_bond_angstrom": 1.54, "share_of_its_oxygens_on_Si": 0.19, "share_of_its_oxygens_on_Hf": 0.62}}, "Si_O_Si_bridges": 45, "oxygens_on_one_Si": 6, "O_O_bonds": 0}, "structure_from_the_learned_potentials": {"cell_angstrom": [10.5, 10.5, 29.0], "elements": "Si O O Si Si Si Si O O Si Si O Si O O O O O O Si O O Si O O O O Si O Si O Si O O O O O O Si O O O Si O Si O Si Si O Si O Si Si O O Si O O O O O O O Si O Si O O O O O O O O O Hf Hf Hf O O O Hf O Hf O Hf O Hf Hf Hf O O O Hf O O Hf Hf O O Hf Hf O O O Hf O O Hf O O Hf O O O O O Hf Hf O O Hf O O Hf O O Hf Hf O O O O O O O O O O O Hf O O O O Li O O O O O O O Li P O O P Li Li P O P O", "tags": "00011000001101010111011001100101111101110100111110001101111001001010101012121222221222212211211211212121112211121121212211221222211121121121112211111111111111111111", "positions_angstrom": [[0.76, 0.581, 5.973], [4.452, 4.374, 8.139], [8.65, 3.185, 6.862], [3.149, 4.454, 12.189], [9.928, 3.454, 10.345], [4.683, 7.5, 6.672], [5.706, 1.906, 6.065], [0.191, 9.733, 6.679], [2.17, 0.05, 5.32], [8.631, 1.666, 6.273], [6.215, 7.088, 10.663], [4.688, 6.738, 10.27], [9.533, 9.768, 7.822], [1.309, 0.97, 13.918], [4.379, 6.017, 6.059], [0.055, 2.033, 9.887], [1.183, 1.844, 6.898], [1.984, 0.442, 10.574], [6.626, 5.999, 11.804], [7.504, 2.217, 12.119], [5.341, 3.475, 5.8], [5.594, 10.182, 9.506], [6.047, 4.815, 12.752], [3.704, 10.429, 7.575], [3.813, 7.754, 8.028], [4.361, 10.304, 11.816], [0.454, 4.443, 11.093], [9.352, 4.511, 7.466], [2.787, 3.875, 6.162], [0.664, 10.231, 13.099], [4.206, 8.718, 5.682], [1.57, 2.56, 14.088], [10.257, 9.988, 9.268], [8.618, 4.402, 15.752], [8.051, 1.969, 13.621], [6.865, 0.798, 11.57], [7.197, 1.58, 5.522], [6.389, 8.591, 11.332], [3.578, 3.422, 9.229], [8.289, 8.869, 15.793], [8.646, 0.603, 7.515], [3.624, 4.075, 10.692], [1.56, 3.396, 7.109], [2.054, 3.38, 8.654], [3.347, 7.297, 9.531], [10.272, 0.207, 11.83], [1.068, 6.004, 11.078], [2.865, 9.822, 11.36], [3.006, 8.659, 10.296], [7.62, 7.162, 7.821], [9.89, 1.242, 5.279], [4.726, 0.668, 8.605], [5.836, 10.116, 11.12], [1.963, 9.373, 12.646], [8.622, 8.436, 7.818], [0.377, 0.533, 10.336], [7.157, 6.91, 9.361], [4.031, 1.867, 9.477], [4.471, 4.873, 13.029], [9.582, 4.357, 9.062], [0.354, 4.46, 6.83], [10.496, 7.071, 11.451], [4.675, 0.869, 5.345], [4.265, 4.461, 6.514], [8.641, 2.952, 11.22], [3.661, 10.243, 5.95], [2.041, 6.337, 9.718], [8.454, 5.859, 7.237], [2.225, 5.772, 12.241], [5.608, 1.663, 7.682], [6.327, 3.33, 12.194], [6.298, 7.531, 6.934], [2.584, 4.976, 19.755], [6.699, 1.554, 23.718], [9.973, 8.497, 19.931], [5.261, 1.553, 22.192], [6.356, 1.44, 18.1], [0.016, 5.049, 22.188], [6.373, 10.302, 21.906], [9.144, 5.047, 23.656], [3.847, 6.809, 21.713], [0.011, 1.553, 22.19], [10.46, 3.398, 18.058], [5.258, 8.554, 22.198], [3.845, 10.306, 21.71], [7.846, 10.302, 23.29], [9.105, 3.293, 21.705], [3.704, 6.925, 19.564], [7.849, 6.801, 23.291], [7.85, 3.298, 23.288], [5.076, 8.978, 15.999], [0.207, 10.35, 18.321], [3.888, 8.558, 23.67], [1.158, 5.069, 18.327], [7.899, 4.823, 19.141], [9.099, 6.803, 21.706], [3.685, 10.253, 19.661], [9.17, 10.474, 19.519], [1.447, 8.554, 23.718], [10.322, 5.04, 20.086], [2.596, 6.803, 23.295], [9.195, 3.256, 19.563], [6.382, 3.301, 21.897], [10.306, 1.599, 20.136], [2.979, 9.828, 17.308], [3.789, 3.188, 19.536], [1.132, 3.301, 21.897], [6.705, 5.049, 23.718], [8.885, 2.345, 15.319], [4.87, 8.532, 20.17], [7.37, 7.292, 18.746], [2.598, 3.301, 23.292], [5.009, 6.929, 17.931], [2.337, 6.866, 17.972], [1.125, 6.803, 21.904], [7.701, 9.986, 18.177], [1.123, 10.304, 21.904], [9.003, 6.633, 19.612], [2.594, 10.304, 23.294], [9.14, 8.553, 23.661], [7.88, 1.725, 19.405], [6.801, 8.444, 17.236], [3.889, 1.554, 23.667], [3.854, 3.3, 21.709], [6.162, 5.279, 18.222], [6.374, 6.804, 21.907], [1.452, 5.05, 23.718], [0.01, 8.554, 22.19], [5.265, 5.05, 22.194], [9.665, 0.49, 15.75], [5.116, 1.48, 20.012], [2.349, 8.708, 19.716], [9.096, 10.304, 21.704], [5.121, 5.236, 19.971], [4.089, 4.886, 16.052], [6.7, 8.552, 23.721], [2.675, 1.519, 19.444], [5.445, 3.342, 18.212], [1.447, 1.556, 23.719], [10.309, 6.692, 18.1], [0.954, 8.478, 18.213], [1.554, 4.975, 16.164], [3.893, 5.052, 23.663], [9.139, 1.548, 23.663], [7.088, 6.303, 16.316], [10.474, 5.054, 15.011], [2.65, 2.846, 15.321], [10.078, 9.321, 13.979], [2.359, 3.174, 12.824], [0.15, 3.186, 14.502], [6.766, 5.012, 14.213], [0.28, 8.723, 16.247], [4.762, 1.024, 16.41], [1.036, 1.592, 18.534], [2.835, 4.091, 16.236], [5.251, 10.004, 18.171], [2.718, 3.554, 17.7], [7.867, 5.605, 15.151], [9.453, 7.408, 12.86], [3.729, 6.749, 16.51], [4.391, 10.111, 16.795], [8.866, 6.441, 14.409], [9.677, 9.476, 15.528], [7.498, 2.082, 16.672]]}, "structure_after_r2SCAN": {"cell_angstrom": [10.5, 10.5, 29.0], "elements": "Si O O Si Si Si Si O O Si Si O Si O O O O O O Si O O Si O O O O Si O Si O Si O O O O O O Si O O O Si O Si O Si Si O Si O Si Si O O Si O O O O O O O Si O Si O O O O O O O O O Hf Hf Hf O O O Hf O Hf O Hf O Hf Hf Hf O O O Hf O O Hf Hf O O Hf Hf O O O Hf O O Hf O O Hf O O O O O Hf Hf O O Hf O O Hf O O Hf Hf O O O O O O O O O O O Hf O O O O Li O O O O O O O Li P O O P Li Li P O P O", "tags": "00011000001101010111011001100101111101110100111110001101111001001010101012121222221222212211211211212121112211121121212211221222211121121121112211111111111111111111", "positions_angstrom": [[0.76, 0.581, 5.973], [4.452, 4.374, 8.139], [8.65, 3.185, 6.862], [3.258, 4.473, 12.18], [9.979, 3.447, 10.324], [4.683, 7.5, 6.672], [5.706, 1.906, 6.065], [0.191, 9.733, 6.679], [2.17, 0.05, 5.32], [8.631, 1.666, 6.273], [6.259, 7.08, 10.661], [4.741, 6.713, 10.262], [9.533, 9.768, 7.822], [1.455, 0.993, 13.914], [4.379, 6.017, 6.059], [0.107, 2.023, 9.876], [1.183, 1.844, 6.898], [2.029, 0.397, 10.534], [6.72, 5.994, 11.784], [7.577, 2.195, 12.09], [5.341, 3.475, 5.8], [5.61, 10.178, 9.488], [6.161, 4.83, 12.761], [3.704, 10.429, 7.575], [3.813, 7.754, 8.028], [4.411, 10.316, 11.797], [0.515, 4.421, 11.078], [9.352, 4.511, 7.466], [2.787, 3.875, 6.162], [0.786, 10.26, 13.098], [4.206, 8.718, 5.682], [1.751, 2.576, 14.122], [10.254, 9.987, 9.273], [8.735, 4.331, 15.734], [8.213, 1.894, 13.552], [6.913, 0.798, 11.531], [7.197, 1.58, 5.522], [6.419, 8.588, 11.317], [3.585, 3.418, 9.222], [8.57, 8.889, 15.905], [8.646, 0.603, 7.515], [3.685, 4.075, 10.68], [1.56, 3.396, 7.109], [2.054, 3.38, 8.654], [3.395, 7.269, 9.532], [10.362, 0.224, 11.849], [1.134, 5.978, 11.071], [2.926, 9.808, 11.342], [3.07, 8.62, 10.316], [7.62, 7.162, 7.821], [9.89, 1.242, 5.279], [4.726, 0.668, 8.605], [5.877, 10.114, 11.096], [2.055, 9.371, 12.648], [8.622, 8.436, 7.818], [0.421, 0.521, 10.324], [7.193, 6.905, 9.359], [4.032, 1.863, 9.477], [4.582, 4.92, 12.999], [9.582, 4.357, 9.062], [0.354, 4.46, 6.83], [10.583, 7.065, 11.437], [4.675, 0.869, 5.345], [4.265, 4.461, 6.514], [8.685, 2.943, 11.182], [3.661, 10.243, 5.95], [2.102, 6.297, 9.71], [8.454, 5.859, 7.237], [2.292, 5.757, 12.238], [5.608, 1.663, 7.682], [6.426, 3.322, 12.265], [6.298, 7.531, 6.934], [3.065, 5.083, 19.783], [7.166, 1.669, 23.756], [10.429, 8.622, 19.968], [5.728, 1.668, 22.23], [6.751, 1.485, 18.144], [0.484, 5.164, 22.226], [6.841, 10.417, 21.943], [9.611, 5.162, 23.694], [4.315, 6.924, 21.751], [0.478, 1.668, 22.227], [10.941, 3.503, 18.132], [5.726, 8.669, 22.236], [4.313, 10.421, 21.748], [8.314, 10.416, 23.328], [9.573, 3.408, 21.743], [4.16, 7.031, 19.592], [8.316, 6.916, 23.328], [8.317, 3.413, 23.326], [5.374, 9.021, 16.028], [0.616, 10.46, 18.319], [4.355, 8.673, 23.708], [1.615, 5.192, 18.363], [8.394, 4.924, 19.202], [9.567, 6.918, 21.744], [4.105, 10.357, 19.725], [9.613, 10.578, 19.54], [1.914, 8.668, 23.755], [10.804, 5.173, 20.127], [3.064, 6.918, 23.333], [9.678, 3.362, 19.611], [6.85, 3.416, 21.935], [10.756, 1.689, 20.179], [3.267, 9.835, 17.298], [4.247, 3.314, 19.537], [1.6, 3.416, 21.935], [7.172, 5.164, 23.756], [9.066, 2.315, 15.214], [5.344, 8.649, 20.196], [7.834, 7.332, 18.744], [3.066, 3.416, 23.329], [5.455, 7.012, 17.974], [2.811, 6.962, 17.981], [1.593, 6.918, 21.942], [8.017, 10.045, 18.33], [1.591, 10.419, 21.942], [9.489, 6.758, 19.639], [3.062, 10.419, 23.332], [9.607, 8.668, 23.699], [8.364, 1.864, 19.299], [7.091, 8.529, 17.348], [4.357, 1.668, 23.704], [4.322, 3.414, 21.747], [6.67, 5.37, 18.297], [6.842, 6.919, 21.945], [1.92, 5.165, 23.755], [0.478, 8.669, 22.228], [5.733, 5.165, 22.232], [9.914, 0.526, 15.778], [5.576, 1.581, 20.053], [2.8, 8.803, 19.743], [9.563, 10.419, 21.741], [5.593, 5.342, 20.026], [4.335, 4.928, 15.874], [7.167, 8.667, 23.758], [3.138, 1.632, 19.458], [5.903, 3.453, 18.243], [1.914, 1.671, 23.757], [10.784, 6.818, 18.136], [1.434, 8.61, 18.17], [1.829, 5.025, 16.205], [4.36, 5.167, 23.7], [9.607, 1.663, 23.701], [7.339, 6.29, 16.336], [10.7, 5.077, 15.072], [2.82, 2.857, 15.368], [10.239, 9.338, 14.016], [2.516, 3.186, 12.853], [0.337, 3.219, 14.538], [6.917, 5.08, 14.199], [0.578, 8.794, 16.262], [4.969, 1.085, 16.399], [1.474, 1.713, 18.519], [3.116, 4.144, 16.202], [5.561, 10.096, 18.156], [3.157, 3.68, 17.701], [8.052, 5.58, 15.143], [9.608, 7.396, 12.881], [4.201, 6.788, 16.471], [4.671, 10.168, 16.78], [9.096, 6.388, 14.432], [9.934, 9.512, 15.572], [7.716, 1.979, 16.573]]}, "run_times": ["melt and quench of 2 cells with the learned potential PET-MAD, 64 runs (164 atoms): 2,331 to 5,961 s each on 4 vCPUs (AMD EPYC, Intel Xeon).", "r²SCAN relaxation, 128 runs (164 atoms): 110 to 1,378 s each on 16 vCPUs (AMD EPYC, Intel Xeon).", "HSE06 single point, 4 runs (164 atoms): 411 to 694 s each on 16 vCPUs (AMD EPYC, Intel Xeon)."]}